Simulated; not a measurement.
{"formula": "Ba5Ti4MoO15", "space_group": "Cmmm", "property": "relaxed structure and formation energy", "method": {"name": "r²SCAN", "program": "dft", "known_error": "On oxides and halides in our tests, it missed measured formation enthalpies by 0.07 eV per atom and volumes by 1% on average. Its competing phases and elements may have used any of our builds. Put on one zero, their energies agreed within 0.13 meV per atom in nine of ten, but about one magnetic run in fifty ended in another state."}, "notes": ["A learned potential took the relaxation's first steps, and DFT finished it. No distortion of lower symmetry was looked for, except any that an order of spins or orbitals brings, so the crystal may be unstable against one.", "The hull is built from a list of measured and predicted phases of these elements, in the same method. Most of those were relaxed by a learned potential and then loosely by DFT, which in a few left the potential's cell as it was.", "In our tests the cohesive energies of 22 transition metals missed by 0.4 eV per atom on average, and a compound carries its elements' errors in proportion.", "The states at the Fermi level are averaged over about 0.1 eV.", "A label such as Ba1 counts that element's sites, in the structure's order.", "The formation energy is relative to bcc Ba, ω-Ti (lower in r²SCAN than its usual form), bcc Mo and O₂ molecules.", "Our list of phases has no other structure of this formula, so none was compared.", "The relaxed crystal is itself among the listed phases, one from the Materials Project.", "Without a U, r²SCAN can turn an insulating oxide or halide with moments into a metal.", "r²SCAN can give a metal moments that are too large, or that the real one lacks, and can choose the wrong order."], "structure": {"cell": {"a": 5.675, "b": 28.397, "c": 3.991}, "sites": [["Ba", "2a", 0, 0, 0], ["Ba", "4i", 0, 0.2003, 0], ["Ba", "4i", 0, 0.398, 0], ["Ti", "4j", 0, 0.1005, 0.5], ["Ti", "4j", 0, 0.2997, 0.5], ["Mo", "2c", 0.5, 0, 0.5], ["O", "2b", 0.5, 0, 0], ["O", "4f", 0.25, 0.25, 0.5], ["O", "4i", 0, 0.1003, 0], ["O", "4i", 0, 0.2998, 0], ["O", "8q", 0.2474, 0.0509, 0.5], ["O", "8q", 0.2491, 0.3495, 0.5]], "relaxed_in": "r²SCAN", "before_relaxation": {"source": "a calculated one from the Materials Project", "space_group": "Cmmm", "cell": {"a": 5.753, "b": 28.761, "c": 4.042}, "sites": [["Ba", "2a", 0, 0, 0], ["Ba", "4i", 0, 0.2001, 0], ["Ba", "4i", 0, 0.3986, 0], ["Ti", "4j", 0, 0.1004, 0.5], ["Ti", "4j", 0, 0.3, 0.5], ["Mo", "2c", 0.5, 0, 0.5], ["O", "2b", 0.5, 0, 0], ["O", "4f", 0.25, 0.25, 0.5], ["O", "4i", 0, 0.1001, 0], ["O", "4i", 0, 0.3001, 0], ["O", "8q", 0.2437, 0.0514, 0.5], ["O", "8q", 0.2489, 0.3497, 0.5]]}}, "values": {"formation_energy_eV_per_atom": -3.251, "energy_above_hull_meV_per_atom": 5, "cohesive_energy_eV_per_atom": 6.34, "band_gap_eV": 0.0, "states_at_fermi_level_per_eV_per_atom": 0.03, "unenhanced_sommerfeld_coefficient_mJ_per_K2_per_mol_of_atoms": 0.08, "density_g_per_cm3": 6.27, "volume_Å3_per_atom": 12.86, "magnetic_order": "antiferromagnetic", "kind_of_order_is_decided_in_this_method": true, "net_moment_μB_per_formula_unit": 0.0, "dimensions_of_bonding": 3, "is_polar": false, "nearest_neighbours_Å": {"Ti–O": 1.99, "Mo–O": 2.0, "Ba–O": 2.79}, "neighbours": {"Ba1, Ba2 and Ba3": "12 O at 2.79 to 2.90 Å [BaO₁₂ cuboctahedron]", "Ti1 and Ti2": "6 O at 1.99 to 2.01 Å [TiO₆ octahedron]", "Mo": "6 O (2 at 2.00 and 4 at 2.03 Å) [MoO₆ octahedron]", "O1": "2 Mo at 2.00 Å (180° apart) and 4 Ba (2 at 2.84 and 2 at 2.90 Å)", "O2, O3, O4 and O6": "2 Ti at 2.00 to 2.01 Å (180° apart) and 4 Ba at 2.79 to 2.85 Å", "O5": "1 Ti at 1.99 Å, 1 Mo at 2.03 Å (Ti–O–Mo 180°) and 4 Ba (2 at 2.84 and 2 at 2.85 Å)"}, "shortest_distances_of_other_pairs_Å": {"Ba–Ti": 3.43, "Ba–Mo": 3.47, "Ba–Ba": 3.98, "Ti–Ti": 3.99, "Mo–Mo": 3.99}, "lowest_mixture_of_other_formulas": [{"formula": "BaTiO3", "space_group": "R3m", "share_of_atoms": 0.8, "formation_energy_eV_per_atom": -3.408, "structure_is_from": "the Materials Project"}, {"formula": "BaMoO3", "space_group": "Pm-3m", "share_of_atoms": 0.2, "formation_energy_eV_per_atom": -2.642, "structure_is_from": "the Materials Project"}], "energy_above_that_mixture_meV_per_atom": 5}, "notes_on_the_results": {"notes": ["Through its 12 O, Ba1 shares faces with 6 Ba, 4 Ti and 4 Mo, and corners with 12 Ba. Through its 12 O, Ba2 shares faces with 6 Ba and 8 Ti, and corners with 12 Ba. Through its 12 O, Ba3 shares faces with 6 Ba, 6 Ti and 2 Mo, and corners with 12 Ba. Through its 6 O, Ti1 shares faces with 8 Ba, and corners with 4 Ti (Ti–O–Ti 180°) and 2 Mo. Through its 6 O, Ti2 shares faces with 8 Ba, and corners with 6 Ti (Ti–O–Ti 180°). Through its 6 O, Mo shares faces with 8 Ba, and corners with 4 Ti and 2 Mo (Mo–O–Mo 180°).", "Its Fermi level lies about 0.9 eV above a gap of about 1.2 eV, with 4 electrons between them for every 50 atoms."]}, "run_times": {"relaxation_and_ground_state": ["The learned potential PET-MAD, first guess at the structure, which DFT may not use (25 atoms): 12 s on 4 vCPUs (Intel Xeon).", "r²SCAN single point, 2 runs (25 atoms): 23 s (84 k-points, light settings) and 37 s (30 k-points, spin-polarised) on 4 vCPUs (Intel Xeon).", "r²SCAN single point, 22 runs (spin-polarised): from 9 s (25 atoms, 96 k-points, light settings) to 2.8 min (100 atoms, 60 k-points, light settings) on 16 vCPUs, summing to 12 min.", "r²SCAN relaxation, 2 runs (spin-polarised, 5 steps): 22 s (25 atoms, 112 k-points) and 2.7 min (50 atoms, 72 k-points) on 16 vCPUs.", "r²SCAN single point with band energies (50 atoms, 140 k-points, bands at 132 k-points, spin-polarised): 2.0 min on 16 vCPUs (AMD EPYC).", "Together these used 4.5 vCPU-hours."]}}